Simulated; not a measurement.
{"formula": "Ti2AlC", "space_group": "P6_3/mmc", "property": "surface energy and work function", "of": {"face": "(1 0 -1 0)", "termination": "Ti2Al, with 2 C at 0.88 Å beneath it as cut"}, "method": {"name": "r²SCAN on a slab", "program": "dft", "known_error": "In our r²SCAN tests, work functions were 0.2 eV too low on average and up to 0.7 (37 faces of 16 crystals), and five elements' mean surface energies within 21% of measurement; compounds' are untested."}, "notes": ["The surface stress is rough: in our test on one face of a metal, it went from 0.8 to 1.9 N/m with the mesh and the thickness.", "The cut breaks 28.6 Ti–Ti (2.89 to 3.06 Å), 19.1 Ti–Al (2.89 Å), 9.5 Al–Al (3.06 Å) and 9.5 Ti–C (2.10 Å) bonds per nm², for the two new faces together.", "The slab is bare and stoichiometric. A learned potential (PET-OMat) chose its cut and starting positions, from which r²SCAN relaxed it. A reconstruction may have been missed, and no other thickness was tried."], "caution": "Some of these results are doubtful; see the notes after them.", "values": {"surface_energy_J_per_m2": 2.66, "work_function_eV": 3.5, "tensile_surface_stress_averaged_over_directions_N_per_m": 2.7, "outer_atoms_move_out_from_slab_middle_A": {"Ti": -0.2, "Al": -0.39}}, "structure": {"cell": {"a": 3.055, "c": 13.717}, "sites": [["Ti", "4f", "1/3", "2/3", 0.5834], ["Al", "2c", "1/3", "2/3", 0.25], ["C", "2a", 0, 0, 0]], "relaxed_in": "r²SCAN", "starting_structure": "a calculated one from the Materials Project", "slab": {"atoms": 32, "thickness_A": 10.6, "surface_cell": {"a": 3.06, "b": 13.72, "gamma": 90.0}}}, "ground_state": {"method": "r²SCAN", "program": "dft", "energy_above_hull_meV_per_atom": 0, "magnetic_order": "none"}, "notes_on_the_results": {"notes": ["Relaxing moves Al atoms by up to 1.5 Å, so the values are of a face that has rearranged, and may no longer end as it was cut."]}, "run_times": {"this_property": ["The learned potential PET-OMat, first guess at the structure, which DFT may not use (8 atoms): 10 s on 4 vCPUs (AMD EPYC).", "The learned potential PET-OMat, screening and relaxations of candidate slabs, 3 runs (at most 112 atoms): from 58 s (1 face) to 4.4 min (13 faces) on 16 vCPUs, summing to 6.7 min.", "r²SCAN relaxation in a fixed cell (8 atoms, 144 k-points, cell with vacuum, 4 steps): 31 s on 4 vCPUs (AMD EPYC).", "r²SCAN relaxation in a fixed cell, 3 runs (cell with vacuum): from 1.8 min (32 atoms, 36 k-points, 5 steps) to 7.7 min (64 atoms, 18 k-points, 6 steps) on 16 vCPUs (AMD EPYC), summing to 14 min.", "r²SCAN single point, 4 runs (8 atoms): from 10 s (324 k-points, cell with vacuum) to 2.4 min (1,800 k-points) on 4 vCPUs, summing to 4.5 min.", "r²SCAN single point, 4 runs: from 29 s (32 atoms, 72 k-points, cell with vacuum) to 2.9 min (64 atoms, 36 k-points, cell with vacuum) on 16 vCPUs (AMD EPYC), summing to 5.1 min.", "Together these used 7.1 vCPU-hours.", "These runs were for 4 cuts of its faces together."]}}